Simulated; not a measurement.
{"formula": "BaZrNb2O8", "space_group": "P-3m1", "property": "elastic stiffness", "method": {"name": "r²SCAN, from the stresses under strains of about 1% with the atoms relaxed, at 0 K", "program": "dft", "known_error": "In our tests of r²SCAN on semiconductors and insulators without moments, the bulk modulus was typically 6% from the measured one (167 crystals), and the shear modulus 4%, mostly too high (57)."}, "notes": ["The constants are the independent ones, in Voigt's notation, with x along a and y in the plane of a and b.", "The first three moduli are a polycrystal's, as Hill's means of Reuss's and Voigt's bounds, and they give the sound speeds and the Debye temperature. The hydrostatic bulk modulus is a single crystal's, in the limit of zero pressure. The minimum conductivity is Cahill's estimate of what vibrations alone would carry in the same solid fully disordered, at high temperature, and isn't the crystal's.", "An elastically stable crystal can still have unstable vibrations.", "The remaining notes are on the crystal's structure and ground state.", "In a wide-gap oxide of Ti, V, Nb, Ta, Mo or W, the gap in r²SCAN is typically 0 to 15% below the measured edge of absorption, by our tests."], "values": {"bulk_modulus_GPa": 65.3, "shear_modulus_GPa": 23.3, "young_modulus_GPa": 62.4, "poisson_ratio": 0.34, "elastically_stable": true, "elastic_constants_GPa": {"C11": 115, "C12": 69.8, "C13": 34.4, "C33": 93.4, "C44": 19.1, "C14": 4.4}, "density_g_per_cm3": 4.12, "hydrostatic_bulk_modulus_GPa": 63.7, "bulk_modulus_bounds_GPa": [63.7, 66.8], "shear_modulus_bounds_GPa": [21.9, 24.6], "universal_anisotropy_index": 0.66, "bulk_over_shear_modulus": 2.81, "young_moduli_along_x_y_z_GPa": [68.6, 68.6, 80.6], "linear_compressibilities_along_x_y_z_per_TPa": [3.95, 3.95, 7.8], "longitudinal_sound_speed_km_per_s": 4.83, "transverse_sound_speed_km_per_s": 2.38, "mean_sound_speed_km_per_s": 2.67, "debye_temperature_K": 302, "minimum_lattice_thermal_conductivity_W_per_m_K": 0.77}, "structure": {"cell": {"a": 5.902, "c": 7.245}, "sites": [["Ba", "1a", 0, 0, 0], ["Zr", "1b", 0, 0, 0.5], ["Nb", "2d", "1/3", "2/3", 0.2437], ["O", "2d", "1/3", "2/3", -0.0013], ["O", "6i", 0.1583, 0.8417, 0.319]], "relaxed_in": "r²SCAN", "starting_structure": "a calculated one from the Alexandria database"}, "ground_state": {"method": "r²SCAN", "program": "dft", "energy_above_hull_meV_per_atom": 127, "magnetic_order": "none"}, "run_times": {"this_property": ["r²SCAN relaxation in a fixed cell for the elastic constants, 4 runs (12 atoms, 100 k-points): from 8 s (4 steps) to 15 s (6 steps) on 16 vCPUs (AMD EPYC), summing to 43 s.", "r²SCAN relaxation in a fixed cell for the elastic constants (12 atoms, 100 k-points, 3 steps): 12 s on 4 vCPUs (AMD EPYC).", "Together these used 12 vCPU-minutes."]}}